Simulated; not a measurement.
{"formula": "Cs3LaBr6", "space_group": "C2/c", "property": "relaxed structure and formation energy", "method": {"name": "r²SCAN+rVV10", "program": "dft"}, "notes": ["A learned potential took the relaxation's first steps, and DFT finished it. No distortion of lower symmetry was looked for, except any that an order of spins or orbitals brings, so the crystal may be unstable against one.", "The hull is built from a list of measured and predicted phases of these elements, in the same method. Most of those were relaxed by a learned potential and then loosely by DFT, which in a few left the potential's cell as it was.", "A label such as Cs1 counts that element's sites, in the structure's order.", "The formation energy is relative to bcc Cs, double hcp La and solid Br₂.", "The gap of a halide in r²SCAN+rVV10 is typically 25 to 35% too narrow, by our tests."], "structure": {"cell": {"a": 28.416, "b": 8.59, "c": 13.624, "beta": 98.93}, "sites": [["Cs", "8f", 0.049, 0.2054, 0.9221], ["Cs", "8f", 0.1565, 0.1835, 0.6449], ["Cs", "8f", 0.159, 0.3238, 0.2961], ["La", "4c", 0.25, 0.25, 0], ["La", "4e", 0, 0.2985, 0.25], ["Br", "8f", 0.058, 0.2597, 0.4433], ["Br", "8f", 0.0606, 0.0561, 0.1798], ["Br", "8f", 0.0599, 0.444, 0.6991], ["Br", "8f", 0.1725, 0.038, 0.9171], ["Br", "8f", 0.17, 0.4511, 0.0308], ["Br", "8f", 0.2495, 0.1085, 0.197]], "relaxed_in": "r²SCAN+rVV10", "before_relaxation": {"source": "a calculated one from the Materials Project", "space_group": "C2/c", "cell": {"a": 28.679, "b": 8.73, "c": 13.957, "beta": 99.19}, "sites": [["Cs", "8f", 0.049, 0.2182, 0.926], ["Cs", "8f", 0.1554, 0.1817, 0.6456], ["Cs", "8f", 0.1608, 0.3201, 0.3001], ["La", "4c", 0.25, 0.25, 0], ["La", "4e", 0, 0.3006, 0.25], ["Br", "8f", 0.0574, 0.2712, 0.4411], ["Br", "8f", 0.0607, 0.0666, 0.1791], ["Br", "8f", 0.0609, 0.4461, 0.7036], ["Br", "8f", 0.1712, 0.0451, 0.9192], ["Br", "8f", 0.1742, 0.459, 0.0337], ["Br", "8f", 0.2496, 0.1109, 0.1931]]}}, "values": {"formation_energy_eV_per_atom": -2.172, "energy_above_hull_meV_per_atom": 16, "cohesive_energy_eV_per_atom": 3.72, "band_gap_eV": 4.4, "gap_is_direct": true, "least_direct_gap_eV": 4.4, "density_g_per_cm3": 4.11, "volume_Å3_per_atom": 41.07, "magnetic_order": "none", "dimensions_of_bonding": 3, "is_polar": false, "nearest_neighbours_Å": {"La–Br": 2.9, "Cs–Br": 3.51}, "neighbours": {"Cs1": "9 Br at 3.70 to 4.11 Å [1 more Br at 4.61 Å]", "Cs2 and Cs3": "8 Br at 3.51 to 3.87 Å", "La1 and La2": "6 Br at 2.90 to 2.95 Å [LaBr₆ octahedron, angles 82 to 98°]", "Br1, Br3, Br4 and Br5": "1 La at 2.90 to 2.95 Å and 4 Cs at 3.51 to 4.11 Å", "Br2": "1 La at 2.95 Å and 5 Cs at 3.51 to 4.05 Å", "Br6": "1 La at 2.95 Å and 4 Cs (1 at 3.56, 1 at 3.60 and 2 at 3.63 Å)"}, "lowest_mixture_of_other_formulas": [{"formula": "Cs2LaBr5", "space_group": "Pnma", "share_of_atoms": 0.8, "formation_energy_eV_per_atom": -2.219, "structure_is_from": "the Materials Project"}, {"formula": "CsBr", "space_group": "Pm-3m", "share_of_atoms": 0.2, "formation_energy_eV_per_atom": -2.06, "structure_is_from": "the Materials Project"}], "energy_above_that_mixture_meV_per_atom": 16}, "notes_on_the_results": {"notes": ["Another structure of this formula, one built by analogy with a form of Cs₃LaI₆, in space group P4_2/m, lies 5 meV per atom below the crystal. That structure has a formation energy of −2.177 eV per atom and 40.3 Å³ per atom, and is listed with 20 atoms in its primitive cell. On its own mesh of k-points, that structure's gap is 4.6 eV in r²SCAN+rVV10.", "The relaxed crystal is itself among the listed phases, one from the Materials Project, and the Materials Project or the COD lists a sample in its space group.", "No moments survive from a start with parallel spins.", "The band gap is direct, at Γ. The conduction bands are as low at the zone-boundary point k = (0.5, 0.5, −0.5), to within 0.01 eV. Here k is in the reciprocal axes of the conventional cell."], "on_the_method": {"known_error": "On compounds with a large volume per atom in our tests, it missed measured formation enthalpies by 0.06 eV per atom and volumes by 1.7% on average. Its competing phases and elements may have used any of our builds. Put on one zero, their energies agreed within 0.13 meV per atom in nine of ten, but about one magnetic run in fifty ended in another state."}}, "run_times": {"relaxation_and_ground_state": ["The learned potential PET-MAD, first guess at the structure, which DFT may not use (40 atoms): 17 s on 4 vCPUs (AMD EPYC).", "r²SCAN+rVV10 single point (40 atoms, 6 k-points, spin-polarised): 14 s on 16 vCPUs (AMD EPYC).", "r²SCAN+rVV10 relaxation, 2 runs (40 atoms): 19 s (6 k-points, 6 steps) and 21 s (24 k-points, 2 steps) on 16 vCPUs (AMD EPYC).", "r²SCAN+rVV10 single point with band energies, 2 runs (40 atoms, 6 k-points): 38 s (bands at 27 k-points) and 39 s (bands at 28 k-points) on 16 vCPUs (AMD EPYC).", "Together these used 36 vCPU-minutes."]}}